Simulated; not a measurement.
{"material": "amorphous Si₈₆Ca₈B₆ oxynitride with 35% N", "nominal_atomic_percent": {"B": 2.3, "Ca": 3.07, "N": 21.58, "O": 40.08, "Si": 32.97}, "how_its_cells_were_made": "The learned potential PET-MAD-S 1.6 cooled 6 melts of about 100 atoms (starting temperature 4000 to 4500 K) at 110 to 120 K/ps, with its pressure corrected to DFT's, to 45% of their starting temperature, and then to 300 K in a few ps. VASP, in r²SCAN+rVV10 without spin, then relaxed each glass's atoms and volume at 0 K. Springs kept the hot anions from pairing. So fast a quench leaves more disorder than a real glass has, and the composition may really crystallise or unmix.", "caution": "Some of these results are doubtful; see the notes after them.", "cell": "Number 5 of 6. One cell's values scatter about the glass's.", "atoms_in_the_cell": {"B": 3, "Ca": 3, "N": 21, "O": 40, "Si": 32}, "structure": {"method": "A learned potential's quench, last relaxed in r²SCAN+rVV10 by our DFT code.", "cubic_cell_side_angstrom": 10.875, "positions_angstrom": {"B": [[4.36, 6.58, 7.98], [7.33, 2.38, 5.55], [2.3, 4.65, 5.4]], "Ca": [[9.57, 0.38, 9.2], [7.91, 3.39, 0.17], [9.66, 0.56, 5.21]], "N": [[3.14, 6.85, 8.68], [3.68, 4.31, 10.03], [10.18, 2.71, 9.55], [5.98, 9.64, 6.0], [6.31, 3.16, 9.27], [10.1, 5.79, 5.24], [0.1, 10.64, 0.47], [7.45, 9.35, 3.09], [6.63, 1.79, 6.63], [2.1, 5.64, 0.5], [5.5, 0.5, 8.4], [10.58, 6.84, 7.85], [3.18, 9.23, 5.24], [8.39, 6.33, 9.87], [6.02, 5.11, 0.25], [6.68, 3.39, 2.25], [2.66, 3.79, 4.54], [10.78, 7.43, 0.62], [3.86, 3.68, 1.93], [7.91, 7.11, 1.32], [10.44, 4.13, 7.01]], "O": [[4.24, 9.68, 10.31], [6.63, 9.9, 0.51], [5.31, 8.16, 4.22], [6.05, 0.7, 2.37], [4.16, 2.7, 7.63], [1.85, 5.53, 6.28], [1.03, 10.81, 5.03], [2.43, 1.48, 3.16], [5.99, 7.68, 10.22], [2.67, 0.78, 6.62], [7.86, 10.55, 7.71], [10.0, 9.45, 7.72], [7.4, 1.65, 4.36], [0.92, 8.86, 9.51], [0.51, 5.79, 2.76], [10.2, 1.43, 7.21], [4.7, 7.24, 6.79], [1.56, 2.78, 8.02], [9.73, 7.73, 3.15], [7.94, 7.87, 7.7], [2.97, 0.77, 9.12], [3.88, 9.5, 7.68], [4.86, 8.25, 1.6], [10.07, 2.32, 1.24], [10.74, 0.61, 3.05], [10.49, 4.73, 0.54], [8.48, 9.38, 5.49], [1.4, 9.11, 7.02], [8.19, 5.42, 7.24], [3.13, 7.28, 3.24], [7.54, 7.26, 4.34], [5.32, 5.64, 8.42], [9.27, 8.91, 10.36], [4.84, 2.29, 3.99], [5.33, 5.88, 2.73], [8.11, 3.52, 5.49], [0.98, 7.71, 4.55], [8.51, 0.44, 1.52], [1.61, 2.96, 0.45], [1.92, 9.66, 2.92]], "Si": [[0.56, 5.95, 1.15], [2.84, 4.0, 0.62], [10.72, 6.72, 3.94], [2.13, 10.22, 6.14], [5.34, 4.48, 9.59], [9.15, 7.4, 0.14], [5.48, 4.49, 1.86], [4.72, 7.36, 2.95], [8.78, 6.57, 8.21], [1.43, 0.25, 3.45], [8.53, 9.21, 7.09], [9.06, 4.65, 6.11], [10.12, 0.7, 1.52], [6.41, 0.09, 7.03], [0.39, 8.44, 8.05], [2.32, 8.45, 3.98], [10.78, 2.75, 7.96], [6.25, 2.08, 3.19], [0.02, 3.17, 0.11], [8.14, 7.77, 2.91], [5.39, 8.9, 0.23], [7.15, 10.5, 1.91], [6.92, 6.52, 10.87], [3.41, 2.81, 3.42], [0.03, 9.07, 10.85], [6.86, 8.8, 4.67], [5.67, 2.2, 8.07], [4.48, 8.78, 6.3], [0.26, 5.65, 6.67], [2.89, 5.82, 9.88], [2.82, 1.81, 7.87], [4.14, 10.51, 8.93]]}}, "density": {"method": "The volume that VASP's r²SCAN+rVV10 gave after the learned potential's quench.", "known_error": "It was 4% from the measured density (root mean square) in 45 oxide glasses and dense films.", "g_per_cm3": 2.56}, "thermal_conductivity": {"method": "Calculated by the harmonic theory of Allen and Feldman, in r²SCAN+rVV10 without spin, by our plane-wave PAW DFT code. That relaxed the cell's atoms again at its volume, to 0.003 eV/Å, and found its force constants by perturbation theory, at 500 eV and Γ. They were interpolated to 4×4×4 wavevectors, with the long-ranged forces of the Born charges. A mode's diffusivity sums its couplings to the others by the heat flux, and we gave that sum's delta function a Gaussian's standard deviation of 1.6 meV, which is four spacings of the lower half of the modes. The modes have Bose–Einstein statistics, and the structure is frozen at every temperature. Anharmonicity, the long free paths of sound waves, any electrons' heat and a film's interfaces are left out.", "known_error": "It usually reads low, and it failed its check on films. For about 55 bulk oxide glasses at room temperature, it gave a median 0.8 of the measured value, and 0.65 to 1.1 for eight in ten. About a quarter of those were measured as diffusivities, which we multiplied by our own heat capacities. For 19 oxide and nitride films the median was 0.8 too, but that range was 0.5 to 1.6, and it predicted the changes between one laboratory's films no better than assuming none. In–Zn and In–Ga–Zn oxides read 0.45 to 0.75, and no oxide of Hf or Zr could be checked. Other temperatures are nearly unchecked, and the cold values can be much lower still, as Si₃N₄'s was at 100 K.", "at_300_k_w_per_m_k": 0.976, "along_x_y_and_z_at_300_k_w_per_m_k": [0.916, 1.02, 0.995], "by_temperature_w_per_m_k": {"100 K": 0.436, "150 K": 0.639, "200 K": 0.786, "250 K": 0.895, "300 K": 0.976, "400 K": 1.09, "500 K": 1.16, "600 K": 1.2}}, "dielectric_response": {"method": "Perturbation theory in r²SCAN+rVV10 by our DFT code, on a shifted 2×2×2 mesh, with the ions' part from the harmonic modes at Γ. One soft mode can dominate that part in a cell.", "known_error": "These weren't themselves checked against measurements. In 356 oxide cells both constants were a median 2% above those of a method in VASP, whose static constant erred by about 25% against measured oxides. That one was 1.6 to 1.8 times too high for five of nine films with much La or Zr, and only 0.4 to 0.6 of the four highest measured constants, those of Nb₂O₅, SrTa₂O₆, LaLuO₃ and a bismuth borate.", "electronic_dielectric_constant": 2.8, "static_dielectric_constant": 5.99, "mean_born_charges_e": {"B": 2.1, "Ca": 2.38, "N": -2.08, "O": -1.78, "Si": 3.17}}, "notes_on_the_results": {"caution": ["In this cell, as last relaxed in r²SCAN+rVV10 by our DFT code, boron has only two neighbours within 2 Å at 1 of 3 sites. The learned potential's fast quench often leaves such atoms, which a real glass needn't have. In r²SCAN+rVV10, cells with them typically have a harmonic mode at 1,800 to 2,100 cm⁻¹, which cells without them lack."]}, "run_times": ["r²SCAN+rVV10 relaxation, perturbation theory with a field and Allen–Feldman sums in our DFT code (99 atoms): 374 s on 16 vCPUs (AMD EPYC)."]}